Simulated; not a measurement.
{"formula": "La4Ni2Au5", "space_group": "P2/m", "property": "optical response and colour of a metal", "method": {"name": "r²SCAN", "program": "dft", "known_error": "In our tests on 21 metals, its reflectance near 633 nm missed the measured one by 4 percentage points in the median, but by 19 to 28 in copper, TiN and AuAl₂, and in an earlier test by 38 in VN."}, "notes": ["The spectrum is that of independent particles, without local fields or spin–orbit coupling. The free electrons' damping isn't calculated, but taken as 0.1 eV. The transitions between bands are smeared by 0.1 eV, and their lifetimes, which would smooth peaks and dips, are left out.", "A reflectance is a flat surface's at normal incidence, and the colour is that of its mirror reflection in daylight. They and ε are means over polarisations. The film is free-standing and has that mean ε, and the sunlight is AM1.5G. The sphere is far smaller than the wavelength, and a value for a range is a mean over photon energy.", "r²SCAN puts the filled d bands of Au too high, so any transitions from them begin too low, in a true metal by some tenths of an eV. r²SCAN misplaces the f levels of La, so the transitions from or to them are unreliable.", "The lowest plasmon is taken as the first energy at which ε₁ rises through zero with an ε₂ under 2, or under 5 if that zero is sharp. The strongest peak of energy loss can lie far higher. Over 8 eV ε₁ often grazes zero, so the plasmon can be many eV wide, and another zero could have counted. Its energy hasn't been tested against measurement."], "structure": {"cell": {"a": 7.307, "b": 3.98, "c": 8.939, "beta": 90.41}, "sites": [["La", "2m", 0.2565, 0, 0.61], ["La", "2m", 0.2871, 0, 0.1461], ["Ni", "2n", 0.4494, 0.5, 0.3746], ["Au", "1b", 0, 0.5, 0], ["Au", "2n", 0.0884, 0.5, 0.3575], ["Au", "2n", 0.3607, 0.5, 0.8732]], "relaxed_in": "r²SCAN", "starting_structure": "a calculated one from the Alexandria database"}, "values": {"unscreened_plasma_energy_of_free_electrons_eV": 3.3, "least_unscreened_plasma_energy_over_polarisations_eV": 2.97, "polarisation_of_plasmon_and_onset": "in the direction in which the crystal conducts best", "lowest_plasmon_eV": 12.06, "interband_onset_eV": null, "reflectance_percent": {"450 nm": 49, "550 nm": 50, "633 nm": 51, "650 nm": 52}, "permittivity_at_633_nm": {"ε1": -2.0, "ε2": 14}, "interband_ε2": {"0.5 eV": 68, "0.75 eV": 42, "1 eV": 31, "1.25 eV": 26, "1.5 eV": 19, "2 eV": 14, "3 eV": 9.8, "5 eV": 6.6}, "plasmonic_quality_−ε1/ε2_at_633_nm": 0.14, "colour_CIELAB": {"L*": 76, "a*": 0, "b*": 2, "C*": 2}, "sunlight_absorbed_by_an_opaque_piece_percent": 42, "daylight_through_a_10_nm_film_percent": 31, "width_of_hyperbolic_range_eV": 0.0, "absorption_of_a_small_sphere_in_water_um2_per_um3": {"400 to 700 nm": 21, "700 to 1350 nm": 6.6}, "mean_interband_ε2_from_800_to_2500_nm": 34}, "ground_state": {"method": "r²SCAN", "program": "dft", "energy_above_hull_meV_per_atom": 53, "magnetic_order": "none"}, "notes_on_the_results": {"notes": ["The free electrons' plasma energy is 3.30 eV (3.7 along b, 3.2 at 26° from c and 3.0 at 26° from a). The plasmon is given for light polarised in the direction in which the crystal conducts best. That polarisation's ε₁ first rises through zero at 2.91 eV, but with an ε₂ of 8.5 that is too damped to count as a plasmon. The lowest zero that is sharp, or has little loss, is the plasmon at 12.06 eV.", "For light polarised in the direction in which the crystal conducts best, the ε₂ of the transitions between bands is already over 1 at 0.3 eV, the lowest energy that is looked at, so no onset is given. A clear window, in which it stays under 1 just above the plasmon, is looked for only where the plasmon lies under 5 eV.", "At 633 nm, depending on the polarisation, the reflectance runs from 47 to 55%, a contrast of 7 points by the unrounded values.", "The absorption of a small sphere of it in water has no strong, clear peak between 0.5 and 5 eV, but rises to 60 μm² per μm³ by 5 eV. The sphere's plasmon needs ε₁ near −3.5 and a small ε₂.", "From 2.91 eV to 5.04 eV, ε₁ is negative for one polarisation and positive for another, and that is the widest of several such stretches. But to count as hyperbolic it has to be larger in size than ε₂ in both, and no such range is 0.05 eV wide. Within that stretch it comes nearest at 3.94 eV, where ε is −2.3 + 6.5i at 44° from c and 2.2 + 6.3i along b."]}, "run_times": {"this_property": ["r²SCAN single point with independent-particle optics (11 atoms, 240 k-points, 120-point k-mesh for the optics, 222 bands, k·p interpolation between the k-points): 66 s on 16 vCPUs (AMD EPYC)."]}}